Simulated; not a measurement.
{"material": "amorphous SiO₂/largely crystalline HfO₂ with an oxide layer of 75% Sc and 25% V", "family": "dipole layers between amorphous silica and largely crystalline hafnia", "design": {"dopant": "V", "codopant": "Sc", "share": 75}, "added_cations_1e14_per_cm2": {"Sc": 5.44, "V": 1.81}, "method": "Learned potentials made this structure. NEP89 quenched the two films, and PET-MAD relaxed them, and then, with every mass set to 25 u, melted the middle of the stack at 5000 K, held it at 3200 K for 4.5 ps, cooled it to 1400 K in 9 ps and then to 100 K, and relaxed it. r²SCAN at 500 eV (PAW, Γ point, dipole correction) then relaxed it for up to 12 steps, towards 0.12 eV/Å. Atoms tagged 0 stayed where the potentials put them, and those tagged 2 moved as one body. The undoped stacks' and crystalline oxides' values were calculated beforehand in the DFT code, with the same PAW files. A threshold shift is the vacuum step of a blank, which is the same stack with a layer of HfO₂, less this stack's.", "check_against_measurements": "This method missed its check: for six elements, differences between mean shifts were 0.32 V off, where 0.25 was allowed and predicting no change gives 0.44. That supports a large change's direction, and not its size. The other quantities are unchecked. Measured with Sc alone, in other stacks: −0.05 V for a whole film of its oxide, with fixed charge taken out (Adachi et al., ECS Transactions 11(4), 157, 2007). No measured shift was compared for V.", "limits": "There is no silicon channel, gate metal or fixed charge, and the layer was put at the interface by hand. The potentials have no explicit long-range electrostatics. PET-MAD's energies favour large dipoles more than r²SCAN's do, so it probably exaggerates differences between layers. The slab's free faces can set its gap. The melt's height is fixed by an assumed volume for each oxide, which the added thickness mostly repeats.", "note": "This is one small glass. Its step scatters from glass to glass by 0.6 to 1.2 V, depending on the layer, so only the mean of many is a prediction. A state's shares are as the DFT code divides it among the atoms, and another division would give other shares.", "zero_of_the_shifts": "The blank only adds HfO₂ to HfO₂, which should shift nothing, yet its vacuum step lies 0.26 ± 0.05 V from that of the stack with no layer, for an unknown cause. So the zero of these shifts is unsure by about that much, and those from the blank were mostly more negative than the measured ones. This layer's mean shift is negative from the blank and positive from the stack with no layer, so the calculation doesn't show which way it moves a threshold.", "threshold_shift_of_all_cells_V": {"mean": -0.195, "standard_error": 0.083, "cells": 126, "mean_from_the_stack_with_no_layer": 0.074}, "r2SCAN": {"vacuum_step_hafnia_less_silica_eV": -0.898, "slab_gap_eV": 1.5, "highest_filled_state_shares": {"Si": 0.0, "O": 0.95, "Hf": 0.05, "V": 0.0, "Sc": 0.0}, "lowest_empty_state_shares": {"Si": 0.0, "O": 0.26, "Hf": 0.01, "V": 0.71, "Sc": 0.01}, "threshold_shift_V": -0.35, "largest_force_left_eV_per_angstrom": 0.095, "dopants": {"Sc": {"effective_coordination_number": 4.7, "oxygen_bond_angstrom": 2.067, "share_of_its_oxygens_on_Si": 0.42, "share_of_its_oxygens_on_Hf": 0.65}, "V": {"effective_coordination_number": 3.85, "oxygen_bond_angstrom": 1.705, "share_of_its_oxygens_on_Si": 0.14, "share_of_its_oxygens_on_Hf": 0.43}}, "Si_O_Si_bridges": 40, "oxygens_on_one_Si": 18, "O_O_bonds": 0}, "structure_from_the_learned_potentials": {"cell_angstrom": [10.5, 10.5, 29.0], "elements": "Si O O O O O O Si O Si O O Si O Si Si O O O O O O O Si O Si Si Si O Si O O Si O Si O O O Si Si O O O O O O Si Si O O O O O O Si Si O O O O O Si Si O O O O Si O Si O Si Hf O O Hf O O Hf Hf Hf O O Hf O O Hf O O O O O O Hf Hf O O Hf O O O O O O O O Hf O O Hf O O Hf Hf O O Hf O O O O O O Hf O Hf O O O Hf O O O Hf Hf Hf Hf O O O O O Hf Hf O V O Sc O V O O O Sc Sc O Sc Sc O O O O O Sc O O", "tags": "1110101010101110100110010101011000111110100101100001110011010011010000012111122211122211212122121112111211122212212212112221211112122121212122221111111111111111111111", "positions_angstrom": [[7.035, 3.648, 11.862], [2.631, 9.752, 11.511], [1.294, 0.643, 14.777], [4.388, 4.452, 6.102], [4.735, 6.584, 18.599], [7.135, 4.186, 6.034], [3.189, 4.524, 11.205], [8.097, 5.47, 6.41], [6.444, 3.042, 13.459], [2.338, 1.19, 5.846], [6.461, 1.036, 9.834], [5.652, 2.505, 7.479], [5.654, 7.47, 9.679], [7.0, 6.564, 9.867], [8.961, 5.869, 12.481], [0.326, 8.301, 8.471], [8.241, 9.852, 10.956], [5.387, 7.601, 8.079], [7.51, 8.94, 7.012], [6.151, 0.284, 12.255], [3.566, 7.615, 15.413], [2.685, 3.723, 7.814], [7.8, 0.941, 7.603], [3.305, 6.141, 11.444], [9.202, 10.196, 5.457], [6.064, 3.718, 14.955], [0.176, 9.542, 5.788], [2.605, 7.08, 14.162], [9.549, 5.746, 5.709], [3.97, 3.076, 11.085], [8.687, 7.341, 11.805], [5.148, 8.707, 5.817], [6.307, 1.23, 8.251], [0.181, 9.492, 7.403], [1.663, 8.615, 10.967], [7.514, 5.076, 12.464], [9.506, 8.152, 9.391], [4.453, 6.741, 10.477], [7.339, 5.165, 9.134], [5.132, 10.328, 6.074], [10.015, 4.95, 11.617], [1.743, 5.409, 5.874], [5.978, 4.854, 8.315], [3.557, 6.429, 13.035], [0.517, 6.892, 7.681], [3.452, 2.248, 9.75], [6.401, 9.247, 19.803], [0.481, 6.482, 6.107], [0.49, 7.967, 5.321], [2.345, 2.781, 5.388], [3.814, 0.568, 5.528], [5.883, 8.938, 10.314], [1.605, 8.699, 9.348], [1.955, 7.017, 11.212], [2.765, 4.144, 6.244], [6.256, 7.944, 6.749], [7.838, 3.997, 10.159], [1.471, 6.114, 14.793], [8.501, 5.274, 7.985], [5.574, 3.431, 11.127], [6.557, 0.323, 5.411], [7.849, 10.387, 6.342], [6.664, 10.248, 10.839], [0.171, 9.006, 11.555], [1.267, 0.123, 5.216], [0.872, 2.647, 9.372], [5.297, 0.058, 7.699], [2.272, 2.344, 8.559], [1.971, 1.234, 7.429], [5.749, 4.013, 6.925], [7.004, 6.656, 6.13], [9.23, 8.566, 10.935], [10.022, 2.205, 23.348], [6.417, 7.201, 16.417], [7.279, 3.917, 20.034], [3.002, 5.514, 19.188], [4.129, 1.97, 18.684], [3.624, 3.954, 23.775], [2.182, 7.453, 22.253], [4.772, 5.702, 23.341], [4.752, 6.284, 16.446], [8.499, 8.717, 15.501], [6.932, 7.666, 20.117], [10.02, 5.705, 23.357], [6.022, 5.703, 21.756], [6.064, 0.452, 23.723], [0.975, 2.165, 19.644], [1.943, 3.899, 19.979], [8.872, 7.456, 23.784], [7.648, 5.605, 18.208], [8.876, 0.461, 23.783], [2.057, 0.54, 20.111], [8.873, 3.953, 23.779], [4.771, 9.2, 23.347], [0.924, 7.91, 18.149], [0.772, 9.198, 21.772], [5.309, 5.118, 14.939], [2.534, 9.595, 15.65], [1.504, 1.562, 17.765], [0.815, 3.956, 23.721], [7.169, 9.255, 18.246], [9.96, 3.581, 17.078], [9.033, 0.733, 16.541], [3.3, 9.201, 21.959], [1.692, 5.99, 17.722], [9.848, 9.128, 18.675], [3.368, 0.048, 18.618], [8.551, 2.206, 21.959], [0.816, 0.455, 23.722], [7.437, 7.455, 22.25], [4.898, 9.703, 19.467], [3.624, 7.453, 23.774], [10.023, 9.204, 23.359], [6.219, 5.745, 19.663], [8.55, 9.207, 21.972], [3.296, 5.703, 21.958], [5.198, 1.153, 13.726], [0.778, 2.204, 21.766], [4.758, 4.296, 19.844], [2.638, 8.9, 17.741], [0.77, 5.708, 21.77], [3.302, 2.202, 21.965], [6.065, 3.96, 23.722], [5.718, 2.51, 19.726], [3.624, 0.451, 23.778], [8.628, 0.198, 18.562], [1.781, 3.342, 15.796], [3.84, 4.582, 17.309], [0.743, 8.9, 16.278], [7.438, 0.456, 22.255], [2.074, 7.213, 19.892], [8.549, 5.706, 21.969], [6.064, 7.449, 23.718], [8.116, 3.65, 17.817], [7.435, 3.956, 22.25], [0.447, 1.931, 16.089], [4.771, 2.203, 23.354], [9.95, 6.775, 16.816], [6.025, 2.209, 21.771], [9.571, 1.867, 19.214], [0.814, 7.455, 23.731], [6.025, 9.199, 21.765], [2.186, 3.953, 22.249], [2.187, 0.452, 22.251], [7.267, 3.714, 16.033], [9.499, 1.785, 13.051], [6.629, 0.245, 15.038], [0.694, 5.068, 16.307], [9.413, 6.19, 13.98], [8.229, 10.339, 15.212], [9.724, 2.682, 14.409], [7.01, 2.023, 18.248], [4.949, 2.542, 15.32], [3.499, 2.679, 16.78], [2.219, 0.607, 12.81], [8.355, 2.515, 11.916], [10.37, 7.654, 14.914], [9.969, 3.364, 10.53], [0.401, 1.801, 12.123], [3.704, 10.44, 14.03], [3.59, 0.504, 16.633], [3.701, 2.078, 12.393], [9.027, 0.196, 13.687], [8.017, 7.522, 17.347], [1.729, 8.428, 13.893], [7.256, 0.185, 20.173]]}, "structure_after_r2SCAN": {"cell_angstrom": [10.5, 10.5, 29.0], "elements": "Si O O O O O O Si O Si O O Si O Si Si O O O O O O O Si O Si Si Si O Si O O Si O Si O O O Si Si O O O O O O Si Si O O O O O O Si Si O O O O O Si Si O O O O Si O Si O Si Hf O O Hf O O Hf Hf Hf O O Hf O O Hf O O O O O O Hf Hf O O Hf O O O O O O O O Hf O O Hf O O Hf Hf O O Hf O O O O O O Hf O Hf O O O Hf O O O Hf Hf Hf Hf O O O O O Hf Hf O V O Sc O V O O O Sc Sc O Sc Sc O O O O O Sc O O", "tags": "1110101010101110100110010101011000111110100101100001110011010011010000012111122211122211212122121112111211122212212212112221211112122121212122221111111111111111111111", "positions_angstrom": [[7.082, 3.615, 11.83], [2.695, 9.687, 11.46], [1.424, 0.567, 14.722], [4.388, 4.452, 6.102], [4.907, 6.475, 18.541], [7.135, 4.186, 6.034], [3.22, 4.471, 11.175], [8.097, 5.47, 6.41], [6.53, 2.975, 13.404], [2.338, 1.19, 5.846], [6.481, 1.013, 9.828], [5.652, 2.505, 7.479], [5.675, 7.458, 9.669], [7.022, 6.556, 9.864], [8.998, 5.839, 12.48], [0.326, 8.301, 8.471], [8.289, 9.827, 10.929], [5.387, 7.601, 8.079], [7.51, 8.94, 7.012], [6.233, 0.25, 12.241], [3.694, 7.545, 15.327], [2.685, 3.723, 7.814], [7.8, 0.941, 7.603], [3.347, 6.085, 11.391], [9.202, 10.196, 5.457], [6.179, 3.642, 14.908], [0.176, 9.542, 5.788], [2.728, 7.02, 14.084], [9.549, 5.746, 5.709], [4.012, 3.03, 11.072], [8.712, 7.325, 11.835], [5.148, 8.707, 5.817], [6.307, 1.23, 8.251], [0.181, 9.492, 7.403], [1.704, 8.558, 10.946], [7.557, 5.041, 12.45], [9.522, 8.119, 9.4], [4.469, 6.695, 10.413], [7.343, 5.158, 9.13], [5.132, 10.328, 6.074], [10.04, 4.948, 11.58], [1.743, 5.409, 5.874], [5.978, 4.854, 8.315], [3.679, 6.378, 12.96], [0.517, 6.892, 7.681], [3.46, 2.22, 9.74], [6.626, 9.109, 19.701], [0.481, 6.482, 6.107], [0.49, 7.967, 5.321], [2.345, 2.781, 5.388], [3.814, 0.568, 5.528], [5.91, 8.916, 10.316], [1.621, 8.666, 9.332], [1.991, 6.958, 11.184], [2.765, 4.144, 6.244], [6.256, 7.944, 6.749], [7.848, 3.981, 10.14], [1.6, 6.047, 14.704], [8.501, 5.274, 7.985], [5.612, 3.405, 11.103], [6.557, 0.323, 5.411], [7.849, 10.387, 6.342], [6.713, 10.221, 10.818], [0.219, 8.949, 11.553], [1.267, 0.123, 5.216], [0.872, 2.642, 9.349], [5.297, 0.058, 7.699], [2.272, 2.344, 8.559], [1.971, 1.234, 7.429], [5.749, 4.013, 6.925], [7.004, 6.656, 6.13], [9.265, 8.532, 10.944], [10.253, 2.058, 23.243], [6.527, 7.121, 16.335], [7.497, 3.782, 19.918], [3.186, 5.393, 19.105], [4.334, 1.834, 18.616], [3.855, 3.807, 23.67], [2.413, 7.306, 22.148], [5.004, 5.555, 23.236], [4.864, 6.213, 16.39], [8.634, 8.63, 15.414], [7.162, 7.531, 19.995], [10.251, 5.558, 23.252], [6.253, 5.556, 21.651], [6.295, 0.305, 23.617], [1.194, 2.032, 19.553], [2.156, 3.759, 19.872], [9.104, 7.309, 23.678], [7.806, 5.484, 18.088], [9.107, 0.314, 23.678], [2.275, 0.407, 19.997], [9.104, 3.806, 23.673], [5.002, 9.053, 23.242], [1.096, 7.807, 18.069], [1.003, 9.051, 21.666], [5.422, 5.04, 14.894], [2.683, 9.512, 15.581], [1.732, 1.517, 17.647], [1.046, 3.809, 23.616], [7.369, 9.138, 18.136], [10.115, 3.51, 16.985], [9.192, 0.641, 16.42], [3.531, 9.054, 21.854], [1.912, 5.905, 17.603], [10.059, 9.067, 18.601], [3.598, -0.087, 18.525], [8.782, 2.059, 21.854], [1.047, 0.308, 23.616], [7.668, 7.308, 22.145], [5.121, 9.569, 19.379], [3.855, 7.306, 23.669], [10.254, 9.057, 23.253], [6.408, 5.612, 19.564], [8.781, 9.06, 21.867], [3.527, 5.556, 21.853], [5.281, 1.075, 13.72], [1.01, 2.057, 21.661], [4.976, 4.156, 19.739], [2.812, 8.795, 17.658], [1.001, 5.561, 21.664], [3.534, 2.055, 21.86], [6.296, 3.813, 23.617], [5.926, 2.37, 19.634], [3.856, 0.304, 23.673], [8.812, 0.098, 18.448], [1.92, 3.272, 15.69], [4.015, 4.463, 17.252], [0.896, 8.806, 16.208], [7.669, 0.309, 22.15], [2.261, 7.083, 19.804], [8.78, 5.559, 21.863], [6.295, 7.302, 23.612], [8.282, 3.536, 17.736], [7.666, 3.809, 22.144], [0.602, 1.87, 16.014], [5.002, 2.056, 23.249], [10.118, 6.693, 16.759], [6.256, 2.062, 21.666], [9.796, 1.745, 19.08], [1.045, 7.308, 23.626], [6.256, 9.052, 21.659], [2.417, 3.806, 22.144], [2.418, 0.305, 22.146], [7.401, 3.61, 15.96], [9.568, 1.724, 12.983], [6.756, 0.155, 14.991], [0.844, 5.0, 16.221], [9.493, 6.11, 13.975], [8.361, 10.252, 15.119], [9.822, 2.607, 14.339], [7.216, 1.878, 18.158], [5.077, 2.463, 15.29], [3.619, 2.576, 16.748], [2.303, 0.542, 12.768], [8.421, 2.485, 11.86], [10.512, 7.589, 14.836], [9.978, 3.366, 10.499], [0.472, 1.745, 12.069], [3.804, 10.344, 13.946], [3.783, 0.392, 16.547], [3.777, 2.026, 12.375], [9.134, 0.109, 13.583], [8.157, 7.391, 17.242], [1.839, 8.358, 13.814], [7.478, 0.042, 20.076]]}, "run_times": ["melt and quench of 2 cells with the learned potential PET-MAD, 64 runs (166 atoms): 2,687 to 6,491 s each on 4 vCPUs (AMD EPYC, Intel Xeon).", "r²SCAN relaxation, 128 runs (166 atoms): 112 to 1,077 s each on 16 vCPUs (AMD EPYC, Intel Xeon).", "HSE06 single point, 4 runs (166 atoms): 555 to 1,062 s each on 16 vCPUs (AMD EPYC, Intel Xeon)."]}